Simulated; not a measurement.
{"formula": "Cu2ZnGeSe4", "space_group": "I-4", "property": "a U for most anions' p and metals' d shells, and the gap", "method": {"name": "ACBN0, starting from the crystal as relaxed in r²SCAN", "program": "Octopus 16.4; Quantum ESPRESSO 7.5", "run_in": "PBEsol+U by ACBN0", "as_run": ["Octopus calculated a U, less its J, for each shell below, from its own orbitals and occupations by ACBN0, self-consistently in PBEsol, without spin or spin–orbit coupling and with no atom moved."], "by_quantity": ["band gap: PBEsol with ACBN0's U's"], "in_general": "ACBN0 gives most anions' p shells and most metals' filled or filling d shells a U, from their Hartree–Fock energy, self-consistently in PBEsol without spin–orbit coupling. Its orbitals aren't orthogonalised, which can change gaps by 1 eV. A magnet starts from its ground state's order, and its orbitals' states aren't searched. On 67 crystals, four magnetic, our tests missed measured gaps by 0.5 eV on average, and by up to 2.4. Octopus calculates the U's and the bands, and Quantum ESPRESSO checks the gap with the same U's. Our own scripts read the gaps from them."}, "notes": ["Octopus calculated a U, less its J, for each shell below, from its own orbitals and occupations by ACBN0, self-consistently in PBEsol, without spin or spin–orbit coupling and with no atom moved.", "The band edges were sought on the k-mesh, and at the ground state's own edges and nearest valleys."], "values": {"band_gap_by_ACBN0_in_eV": 0.5, "mean_U_of_the_most_electronegative_anion's_p_shell_by_ACBN0_in_eV": 2.2}, "structure": {"cell": {"a": 5.599, "c": 11.109}, "sites": [["Cu", "2a", 0, 0, 0], ["Cu", "2c", 0, 0.5, 0.25], ["Zn", "2b", 0, 0, 0.5], ["Ge", "2d", 0, 0.5, 0.75], ["Se", "8g", 0.2462, 0.2452, 0.1256]], "relaxed_in": "r²SCAN", "starting_structure": "a calculated one from the Open Quantum Materials Database"}, "notes_on_the_results": {"notes": ["Hubbard U: Cu1 3d 5.28, Cu2 3d 5.33, Ge 3d 20.74, Zn 3d 10.69 and Se 4p 2.23 eV. No other shell gets one. A state counts towards a U by its share on that shell, so the U is smaller, often by half, where the shell's band mixes with another.", "Band gap: those U's give 0.50 eV (Quantum ESPRESSO, which checks it, gives 0.52 eV). It is direct. In plain PBEsol, on the same structure, the gap is 0.07 eV."]}, "run_times": {"this_calculation": ["Octopus, PBEsol ACBN0 self-consistent DFT+U ground state with a second run without U (8 atoms, 32 k-points, 40×34×40 real-space grid): 17 min on 16 vCPUs (Intel Xeon)."]}}